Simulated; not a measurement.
{"formula": "MgCuAg2", "space_group": "I-4m2", "property": "Bader charges", "method": {"name": "r²SCAN, with Bader's analysis of the density", "program": "our DFT code", "known_error": "In our tests on over 100 crystals, our DFT code's and VASP's mean charges of an element differed by 0.01 e in the median, and by about 0.3 e at most, in perchlorates, where our DFT code's match a calculation with all the electrons."}, "notes": ["A Bader charge is not an oxidation state: in a salt it's usually smaller, and in an alloy it also counts how the atoms share the space.", "Our own script averages the atoms' charges, and gives any maximum of the density on a bond between two like atoms of a non-metal or metalloid to those atoms.", "Electrons between the atoms, as in an electride, count as an atom's unless the density has a maximum there."], "values": {"mean_charges_e": {"Mg": 1.58, "Cu": -0.32, "Ag": -0.63}, "mean_basin_volumes_Å3": {"Mg": 5.8, "Cu": 16.4, "Ag": 20.8}}, "structure": {"cell": {"a": 3.962, "c": 8.14}, "sites": [["Mg", "2a", 0, 0, 0], ["Cu", "2c", 0, 0.5, 0.25], ["Ag", "2b", 0, 0, 0.5], ["Ag", "2d", 0, 0.5, 0.75]], "relaxed_in": "r²SCAN", "starting_structure": "a calculated one from the Alexandria database"}, "ground_state": {"method": "r²SCAN", "program": "our DFT code", "energy_above_hull_meV_per_atom": 68, "magnetic_order": "none"}, "run_times": {"this_property": ["Our DFT code, r²SCAN single point with Bader charges (4 atoms, 3,200 k-points): 48 s on 4 vCPUs (Intel Xeon)."]}}